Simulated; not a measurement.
{"formula": "Hf3VPd12", "space_group": "P4/mmm", "property": "plasma frequency and Fermi velocity", "method": {"name": "r²SCAN", "program": "The DFT code and BoltzTraP2 26.3.1", "known_error": "In our tests on 28 metals, its plasma frequencies missed the measured ones by 13% in the median and were mostly too high, most of all in the magnets Fe and FeSn, at 1.7 and 2.6 times the measured."}, "notes": ["BoltzTraP2 interpolated the bands from 546 irreducible k-points. The sums over the Fermi surface are at 300 K, without spin–orbit coupling. The plasma frequency is Drude's, unscreened. All electrons are taken to have one mean free path λ, which isn't calculated. Correlations that make electrons heavier are left out.", "These are the figures of the magnetic order that is given, and can change much with that order.", "The remaining notes are on the crystal's structure and ground state.", "r²SCAN can give a metal moments that are too large, or that the real one lacks, and can choose the wrong order."], "caution": "The crystal's structure or ground state is in some doubt; see the notes after the results.", "structure": {"cell": {"a": 3.961, "c": 15.831}, "sites": [["Hf", "1a", 0, 0, 0], ["Hf", "2g", 0, 0, 0.255], ["V", "1b", 0, 0, 0.5], ["Pd", "1c", 0.5, 0.5, 0], ["Pd", "1d", 0.5, 0.5, 0.5], ["Pd", "2h", 0.5, 0.5, 0.2511], ["Pd", "4i", 0, 0.5, 0.1258], ["Pd", "4i", 0, 0.5, 0.3775]], "relaxed_in": "r²SCAN", "starting_structure": "a calculated one from the Alexandria database"}, "values": {"plasma_frequency_eV": 2.97, "rms_fermi_velocity_1e5_m_per_s": 5.42, "resistivity_times_mean_free_path_1e-16_ohm_m2": 38.1, "lowest_plasma_frequency_eV": 2.48, "highest_plasma_frequency_eV": 3.19, "resistivity_times_mean_free_path_along_best_axis_1e-16_ohm_m2": 32.4, "resistivity_times_mean_free_path_along_worst_axis_1e-16_ohm_m2": 59.0, "spin_polarisation_of_current_percent": -5}, "ground_state": {"method": "r²SCAN", "program": "dft", "energy_above_hull_meV_per_atom": 0, "magnetic_order": "ferromagnetic", "kind_of_order_is_decided_in_this_method": false}, "notes_on_the_results": {"notes": ["The plasma frequency is 3.19 eV in the ab plane and 2.48 along c, with a root mean square of 2.97.", "The resistivity times λ is 32.4 × 10⁻¹⁶ Ω m² in the ab plane and 59.0 along c, with a harmonic mean of 38.1.", "The mean plasma frequency is 2.05 eV for the majority spin and 2.16 eV for the minority spin, which add in squares. In these sums the two spins have 0.14 and 0.04 states per eV and atom, with root-mean-square velocities of 4.21 and 8.42 × 10⁵ m/s. With one relaxation time, the current's spin polarisation is 5%, in favour of the minority spin.", "The remaining notes are on the crystal's structure and ground state.", "The magnetic order is undecided, since the lowest states are too close to rank with confidence.", "Spin–orbit coupling takes the ground state's density of states at the Fermi level from 0.18 to 0.23 per eV per atom."]}, "run_times": {"this_property": ["r²SCAN single point with band energies, 11 runs (16 atoms, 1,152 k-points, spin-polarised): from 59 s (bands at 44 k-points) to 1.9 min (bands at 273 k-points) on 16 vCPUs (AMD EPYC), summing to 16 min.", "BoltzTraP2, band interpolation and Boltzmann transport, 4 runs (16 atoms): from 19 s (14 bands, 98 irreducible k-points) to 31 s (16 bands, 546 irreducible k-points) on 4 vCPUs (AMD EPYC), summing to 91 s.", "Together these used 4.4 vCPU-hours."]}}